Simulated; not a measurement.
{"formula": "NbSe2", "space_group": "P6_3/mmc", "property": "magnetic ground state among collinear orders", "method": {"name": "r²SCAN+rVV10", "program": "dft", "known_error": "On metals with no moment on V to Ni or in an f shell in our tests, it told rightly whether a magnet has a net moment or is an antiferromagnet in 4 of 7, gave moments to 7 of 18 that have no magnetic order, and made weak magnets' moments several times too large."}, "notes": ["The moments are spins alone, and a site's is that within a sphere whose radius is about 0.4 of its atom's shortest bond.", "r²SCAN+rVV10 can give a metal moments that are too large, or that the real one lacks, and can choose the wrong order."], "caution": "Some of these results are doubtful; see the notes after them.", "values": {"magnetic_order": "ferromagnetic", "kind_of_order_is_decided_in_this_method": false, "net_moment_μB_per_formula_unit": 0.86, "magnetisation_T": 0.15, "site_moments_μB": {"Nb": 0.52}, "spin_polarisation_at_fermi_level_percent": -62, "list_of_orders": [{"order": "parallel spins", "energy_meV_per_magnetic_atom": 0}, {"order": "spins opposed in none of the Nb–Nb pairs at 3.48 Å and half at 6.42 Å", "energy_meV_per_magnetic_atom": 0.9}, {"order": "spins opposed in none of the Nb–Nb pairs at 3.48 Å and all at 6.42 Å", "energy_meV_per_magnetic_atom": 1.5}, {"order": "spins opposed in 1/3 of the Nb–Nb pairs at 3.48 Å and none at 6.42 Å (0.2 to 0.5 μB on Nb)", "energy_meV_per_magnetic_atom": 2.2}]}, "structure": {"cell": {"a": 3.475, "c": 12.811}, "sites": [["Nb", "2b", 0, 0, 0.25], ["Se", "4f", "1/3", "2/3", 0.12]], "relaxed_in": "r²SCAN+rVV10", "starting_structure": "a measured one from the Crystallography Open Database"}, "ground_state": {"method": "r²SCAN+rVV10", "program": "dft", "energy_above_hull_meV_per_atom": 0}, "notes_on_the_results": {"notes": ["By their coarse meshes of k-points, the list's energies can be several meV off.", "The polarisation is averaged over about 0.1 eV, and is negative since it favours the minority spin.", "The magnetic order is undecided, since the lowest states are too close to rank with confidence. One of them has opposed spins and no net moment, and the values are for another.", "This is the lowest state found from ten collinear starts. The list's distances and energies, per Nb, are from rougher runs with fewer k-points, on the structure relaxed from parallel spins. With the two compared states relaxed and with the full k-points, the best other state of short period lies 3.3 meV per Nb higher. An order that turns over less often, as with two layers up and two down, lies closer to parallel spins, at +1.4 meV per Nb with the full k-points, but isn't counted as the best other state. The gap depends on the order: in r²SCAN+rVV10 and on the same k-points, another state, with opposed spins and no net moment, has a gap of 0.22 eV. The list leaves out the state without moments, which lies at +54."]}}